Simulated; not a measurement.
{"formula": "Na2AcIO6", "space_group": "P2_1/c", "property": "refractive index and optical absorption", "method": {"name": "r²SCAN by independent particles, moved to HSE06's gap, without excitons, local fields, phonons or spin–orbit coupling", "program": "dft", "known_error": "In our tests on 54 crystals with direct gaps over 1.2 eV, it missed the refractive index measured below the gap by 3% on average, while Abbe numbers were about a quarter too high, and absorption near the edge was often only half the measured."}, "notes": ["If p, d or f levels of I form a band edge, spin–orbit coupling mixes them, which can brighten a weak or forbidden transition, though not one that parity forbids.", "The remaining notes are on the crystal's structure and ground state.", "The gap in r²SCAN is typically 20 to 30% too narrow, by our tests."], "values": {"refractive_index_at_long_wavelengths": 1.8, "electronic_permittivity": 3.23, "refractive_index_at_589_nm": 1.82, "refractive_index_at_589_nm_by_polarisation": {"at 52° from c": 1.81, "at 17° from a": 1.82, "along b": 1.83}, "birefringence_at_long_wavelengths": 0.02, "birefringence_at_589_nm": 0.021, "abbe_number": 44, "onset_of_direct_absorption_at_1_per_μm_eV": 4.99, "onset_above_band_gap_eV": 0.49, "onset_of_direct_absorption_at_10_per_μm_eV": 5.79, "direct_absorption_at_589_nm_per_μm": 0, "efficiency_of_an_ideal_solar_cell_0.5_μm_thick_by_direct_absorption_percent": 0.0}, "structure": {"cell": {"a": 5.697, "b": 5.995, "c": 9.955, "beta": 124.37}, "sites": [["Na", "4e", 0.2239, 0.0361, 0.7305], ["Ac", "2a", 0, 0, 0], ["I", "2d", 0.5, 0, 0.5], ["O", "4e", 0.1904, 0.1644, 0.4653], ["O", "4e", 0.2616, 0.7456, 0.414], ["O", "4e", 0.4015, 0.0807, 0.2907]], "relaxed_in": "r²SCAN", "starting_structure": "a calculated one from the Alexandria database"}, "ground_state": {"method": "r²SCAN", "program": "dft", "energy_above_hull_meV_per_atom": 0, "magnetic_order": "none"}, "notes_on_the_results": {"notes": ["Every transition is moved up by 1.15 eV, which makes the least direct gap 4.83 eV, as in HSE06. The band gap in HSE06 is 4.50 eV, and without phonons nothing is absorbed between the two.", "The transition across r²SCAN's least direct gap, at Γ, is forbidden or nearly so: its Kane energy 2|p|²/m is under 0.01 eV. The first transition at that point whose mean Kane energy is 1 eV or more lies 0.61 eV higher.", "The polarisations' onsets lie close together: their spread, from where one reaches 1 per μm to where all do, is 0.03 eV.", "Up to 12 eV, the mean ε₂, smoothed by 0.1 eV, has peaks of 2.0 at 6.3 eV and 6.6 at 10.8 eV.", "Spin–orbit coupling, which is left out, narrows the band gap by 0.07 eV, but hardly changes the least direct one.", "The onsets share the error of HSE06's gap. In our tests on crystals other than halides to which it gave 4 to 6 eV, HSE06 missed 14 measured band gaps by 0.4 eV on average, nearly always too narrow, and 28 edges of absorption by as much, either way."]}, "run_times": {"this_property": ["HSE06 single point with band energies (20 atoms, 24 k-points, bands at 7 k-points): 30 s on 32 vCPUs (Intel Xeon).", "r²SCAN single point with independent-particle optics, 2 runs (20 atoms, 75 k-points): 69 s (1 k-point for the optics, 59 empty bands) and 17 min (85 empty bands, k·p interpolation between the k-points) on 4 vCPUs (Intel Xeon).", "Together these used 88 vCPU-minutes."]}}